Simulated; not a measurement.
{"formula": "Gd2VO4(AsO4)", "space_group": "I-4m2", "property": "lattice thermal conductivity", "of": {"temperature_K": 600}, "method": {"name": "the phonons' Boltzmann equation with three-phonon, four-phonon and isotope scattering but none by spins, and wave-like tunnelling between branches, on forces from r²SCAN", "program": "The DFT code, phono3py 4.13 and FourPhonon 1.3, with our own scripts for the force constants", "known_error": "In our test of r²SCAN near 300 K on 44 crystals that are bonded in three dimensions, it lay typically 13% above single crystals' measured values and 50% above polycrystals', and one in ten was off by a factor of 2. None of those was a metal or a magnet, or held hydrogen."}, "notes": ["The crystal is taken as perfectly ordered, and any mixing of its elements on one kind of site, as in a solid solution, would usually lower the conductivity, and greatly if their masses differ widely.", "The conductivity is a mean over directions, for the perfect lattice as it is at 0 K, whether or not that survives to this temperature.", "The force constants were fitted to the forces in 118 randomly displaced supercells, with Born charges found by perturbation theory with PBEsol+U, on the crystal as relaxed in that, with a U of 2.4 eV on V.", "The forces are those of the ferrimagnetic state that was calculated, at 0 K. Heat that the spins carry is left out, and so is their scattering of phonons. That scattering would lower the lattice's part, above all where the spins are disordered. In our test at 300 K, MnF₂, MnO and MnTe, and NiO and Fe₂O₃ with a U, came out at 0.7 to 1.4 times their measured conductivities, but Cr₂O₃ at 3.4 times.", "The strongest bonds set the cubic forces' share, which says little of a loosely held atom.", "The carriers' medians are weighted by the heat that each mode carries, and that of the free path needn't be the product of the other two. These medians follow whichever modes still carry the heat, so more scattering can raise them.", "Branches are counted from the lowest at each wavevector.", "The phonons' mesh has 686 wavevectors, and a listed mode's share of the heat is that of all its equivalent wavevectors together. The modes nearest Γ also stand for the longer waves that the mesh misses, so their shares, and those of the lowest frequencies, depend on the mesh.", "Tunnelling between branches is in the conductivity, and is left out of the shares of the heat and of the medians.", "An element's sites are numbered in the order in which the structure lists them.", "The heat capacity and the diffusivity too are the vibrations' alone.", "Wavevectors q are in the reciprocal axes of the conventional cell.", "The remaining notes are on the crystal's structure and ground state.", "In a wide-gap oxide of Ti, V, Nb, Ta, Mo or W, the gap in r²SCAN is typically 0 to 15% below the measured edge of absorption, by our tests.", "r²SCAN can choose the wrong magnetic order, or give one to a crystal that really has none."], "caution": "The crystal's structure or ground state is in some doubt; see the notes after the results.", "structure": {"cell": {"a": 7.185, "c": 6.351}, "sites": [["Gd", "2a", 0, 0, 0], ["Gd", "2c", 0, 0.5, 0.25], ["V", "2b", 0, 0, 0.5], ["As", "2d", 0, 0.5, 0.75], ["O", "8i", 0.1822, 0, 0.6726], ["O", "8i", 0.32, 0, 0.079]], "relaxed_in": "r²SCAN", "starting_structure": "a calculated one, made by putting other elements into a structure from the Materials Project or the Crystallography Open Database and relaxing it with the learned potential PET-OMat"}, "values": {"conductivity_W_per_m_K": 4.2, "conductivity_by_axis_W_per_m_K": {"a": 3.9, "b": 3.9, "c": 4.8}, "isotopically_pure_conductivity_W_per_m_K": 4.2, "conductivity_in_100_nm_grains_W_per_m_K": 3.3, "conductivity_by_axis_within_one_100_nm_grain_W_per_m_K": {"a": 3.0, "b": 3.0, "c": 3.8}, "frequency_below_which_heat_is_carried_in_100_nm_grains_cm-1": {"50%": 70, "90%": 171}, "percent_of_heat_by_the_lowest_three_branches_in_100_nm_grains": 77, "lattice_thermal_diffusivity_mm2_per_s": 1.5, "isochoric_heat_capacity_MJ_per_m3_K": 2.76, "heat_carriers": {"median_free_path_nm": 21, "median_speed_km_per_s": 3.0, "median_lifetime_ps": 6.1, "percent_of_heat_capacity_that_carries_half_the_heat": 1.1}, "frequency_below_which_heat_is_carried_cm-1": {"50%": 62, "90%": 151}, "percent_of_heat_by_frequency_cm-1": {"0 to 50": 34, "50 to 100": 46, "100 to 150": 10, "150 to 200": 4, "200 to 250": 0, "250 to 300": 1, "300 to 350": 1, "over 350": 4}, "percent_of_heat_by_branch": {"1": 35, "2": 28, "3": 19, "4": 1, "5": 2, "6": 3, "7 to 36": 12}, "modes_that_carry_the_most_heat": [{"branch": 3, "at": "q = (1/7, 0, 1/7)", "equivalent_wavevectors": 8, "frequency_cm-1": 64, "speed_km_per_s": 6.3, "lifetime_ps": 7.9, "percent_of_heat": 4.0}, {"branch": 2, "at": "q = (1/7, 0, 0)", "equivalent_wavevectors": 4, "frequency_cm-1": 20, "speed_km_per_s": 3.0, "lifetime_ps": 54, "percent_of_heat": 3.4}, {"branch": 1, "at": "q = (1/7, 0, 1/7)", "equivalent_wavevectors": 8, "frequency_cm-1": 25, "speed_km_per_s": 2.7, "lifetime_ps": 30, "percent_of_heat": 2.8}, {"branch": 3, "at": "q = (1/7, 0, 0)", "equivalent_wavevectors": 4, "frequency_cm-1": 42, "speed_km_per_s": 6.2, "lifetime_ps": 11, "percent_of_heat": 2.8}, {"branch": 3, "at": "q = (1/7, 1/7, 1/7)", "equivalent_wavevectors": 8, "frequency_cm-1": 70, "speed_km_per_s": 5.9, "lifetime_ps": 6.8, "percent_of_heat": 2.7}, {"branch": 2, "at": "q = (1/7, 0, 1/7)", "equivalent_wavevectors": 8, "frequency_cm-1": 40, "speed_km_per_s": 4.0, "lifetime_ps": 12, "percent_of_heat": 2.4}, {"branch": 1, "at": "q = (1/7, 0, 0)", "equivalent_wavevectors": 4, "frequency_cm-1": 11, "speed_km_per_s": 1.6, "lifetime_ps": 140, "percent_of_heat": 2.3}, {"branch": 1, "at": "q = (2/7, 1/7, 1/7)", "equivalent_wavevectors": 16, "frequency_cm-1": 47, "speed_km_per_s": 3.8, "lifetime_ps": 8.3, "percent_of_heat": 2.2}], "heat_capacity_weighted_anharmonic_linewidth_percent_of_frequency": 3.6, "cubic_forces_at_classical_thermal_displacements_percent_of_harmonic": 21, "four_phonon_percent_of_heat_carrying_phonons_scattering": 10, "tunnelling_percent_of_conductivity": 11}, "ground_state": {"method": "r²SCAN", "program": "dft", "energy_above_hull_meV_per_atom": 0, "magnetic_order": "ferrimagnetic", "kind_of_order_is_decided_in_this_method": false}, "notes_on_the_results": {"notes": ["The conductivity would be 13% higher without four-phonon scattering, and 1% higher in the relaxation-time approximation.", "Our own correction for the longest sound waves, which phono3py's mesh samples poorly, gives 11% of the conductivity.", "The grains' walls are taken to scatter every phonon. The conductivity in grains includes 0.45 W/(m K) of tunnelling, which was calculated again with the walls' scattering added to the modes' widths. The values by axis within one grain include tunnelling.", "Tunnelling isn't calculated again for the mean values without four-phonon scattering and with one isotope of each element, but is held at 0.45 W/(m K).", "By the fitted force constants, the lowest optical mode at Γ is 87 cm⁻¹, moving the atoms mostly perpendicular to c, with 100% of its kinetic energy on O (54% on O1 and 46% on O2); and the lowest mode of the waves that double the cell, at the zone-boundary point q = (0, 0, 1), is 48 cm⁻¹, moving the atoms mostly perpendicular to c, with 64% of its kinetic energy on Gd (33% on Gd1 and 31% on Gd2), 17% on O and 11% on As. A mode can be low because its atoms are heavy, so these shares needn't show which atom is held most loosely.", "A separate calculation of its harmonic spectrum, by frozen waves, found no imaginary mode at its own wavevectors.", "The remaining notes are on the crystal's structure and ground state.", "The magnetic order is undecided, since the lowest states are too close to rank with confidence. Its opposed Gd moments are equal, as in an antiferromagnet, and it counts as ferrimagnetic only because no symmetry relates their sites."]}, "run_times": {"this_property": ["Drawing of randomly displaced supercells: 3 s on 4 vCPUs (AMD EPYC).", "r²SCAN single point, 84 runs (spin-polarised): from 8 s (36 atoms, 2×2×2 k-mesh) to 76 s (60 atoms, 9 k-points) on 16 vCPUs, summing to 34 min.", "r²SCAN single point, 38 runs (spin-polarised): from 16 s (36 atoms, 4 k-points) to 70 s (48 atoms, 4 k-points) on 4 vCPUs (Intel Xeon), summing to 28 min.", "PBEsol+U single point, 2 runs (12 atoms, spin-polarised): 14 s (4×4×4 k-mesh) and 21 s (256 k-points) on 4 vCPUs (Intel Xeon).", "PBEsol+U relaxation (12 atoms, 4×4×4 k-mesh, spin-polarised, 7 steps): 22 s on 4 vCPUs (Intel Xeon).", "PBEsol+U single point with band energies, 2 runs (12 atoms, 256 k-points, spin-polarised): 28 s (bands at 10 k-points) and 49 s (bands at 61 k-points) on 4 vCPUs (Intel Xeon).", "PBEsol+U DFPT permittivity and Born charges with their ground state (12 atoms, 4×4×4 k-mesh, further k-points of its own for the field's response, spin-polarised): 25 s on 16 vCPUs (Intel Xeon).", "phono3py and FourPhonon, phonon Boltzmann transport with three-phonon scattering and randomly sampled four-phonon processes, after a fit of force constants to given forces (12 atoms, 686 three-phonon q-points): 3.5 min on 16 vCPUs (AMD EPYC).", "Together these used 12 vCPU-hours."]}}